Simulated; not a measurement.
{"formula": "SrGe2P2", "space_group": "P4_2mc", "property": "point defect", "of": {"defect": "Sr vacancy", "site": ["Sr", "2a", 0, 0, 0]}, "method": {"name": "HSE06 supercell at one k-point, with the atoms held where r²SCAN left them after a search in PBEsol, and corrected for its size", "program": "VASP 6.6.1, with our DFT code for the band gap and the permittivities, and pydefect 0.10.1 for the correction"}, "notes": ["At the higher charges, the vacancy's holes can bond the anions around it in many ways. So further starting structures brought those anions together, or moved one towards the empty site. The most promising new structures, if any, were also relaxed in r²SCAN, and count where it finds them clearly lower. A still lower one isn't ruled out.", "A shallow level's depth isn't the hybrid's own, since the model takes its mass and permittivity from the study in r²SCAN."], "caution": "Some of these results are doubtful; see the notes after them.", "structure": {"cell": {"a": 7.532, "c": 8.321}, "sites": [["Sr", "2a", 0, 0, 0], ["Sr", "2c", 0, 0.5, 0.0297], ["Ge", "4e", 0.1655, 0.5, 0.6195], ["Ge", "4e", 0.3301, 0.5, 0.3674], ["P", "8f", 0.2302, 0.2433, 0.7603]], "relaxed_in": "r²SCAN", "starting_structure": "a guess, made by putting other elements into another crystal's structure, and relaxing or resizing it with learned potentials"}, "values": {"host_band_gap_eV": 1.12, "stable_charges": [0, -1, -2], "transition_levels": [{"charges": "0/-1", "above_valence_band_eV": 0.01, "below_conduction_band_eV": 1.11, "kind": "shallow acceptor"}, {"charges": "-1/-2", "above_valence_band_eV": 0.05, "below_conduction_band_eV": 1.07, "kind": "shallow acceptor"}]}, "ground_state": {"method": "r²SCAN", "program": "our DFT code", "energy_above_hull_meV_per_atom": 21, "magnetic_order": "none"}, "notes_on_the_results": {"notes": ["Charges from +2 to −4 were calculated, in a supercell of 60 atoms whose images lie 10.7 Å apart. There, at one mean-value k-point, away from Γ, VASP relaxed 28 defect structures with PBEsol, and then, with r²SCAN, the best at each charge that the defect held. A relaxation stops, often at its first step in the second functional, once it is predicted to gain under 4 meV more in the first or 8 meV in the second, and that gain is counted. One that runs out of steps may have up to 50 meV left. The size correction (after Kumagai and Oba) uses a static permittivity of 17 to 21 by axis. Of two sites it is on the one that is lowest at a charge of −2, by 0.01 eV in PBEsol. Its other charges were started only there, and on another site its levels may differ.", "VASP then ran HSE06 on three of the defect's structures and on the perfect cell, with the atoms held. Those are the states that were stable in r²SCAN or might become so, and the hybrid hasn't tested any other charge. The valence-band top is the perfect cell's highest level, moved by r²SCAN's step from its k-point to the true top, and the gap of 1.1 eV is HSE06's by our DFT code.", "As the Fermi level rises through the gap, the defect's charge goes from 0 to −1, then −2. (0/−1) is shallow: no deeper state of its hole was found, and a hydrogen-like model with a calculated band mass of 0.34 free-electron masses binds it by roughly 0.012 eV. (−1/−2) is shallow: no deeper state of its hole was found, and a hydrogen-like model with a calculated band mass of 0.34 free-electron masses binds it by roughly 0.049 eV. No positive state was found to be stable in the gap.", "Counting from the valence-band top, the study from r²SCAN's energies, in the same gap, has (0/−1) shallow, about 0.012 eV from the valence-band top by a hydrogen-like model; (−1/−2) shallow, about 0.049 eV from the valence-band top by a hydrogen-like model.", "At a charge of −2, its 8 nearest P (at first 3.22 to 3.32 Å away) move about 0.05 Å outwards, and its 2 nearest Sr (at first 3.77 Å away) move about 0.5 Å inwards.", "In HSE06 some of the charge is in a band at a charge of −1, so that state is left out.", "These further numbers aren't settled. A state at a charge of −1 isn't counted, since some of the charge is in a band. If it is counted, then by HSE06's own states, at 0, −1 and −2, (−1/−2) lies 0.20 eV inside the valence band. The energy of so spread a hole depends on the cell. At its one k-point, the perfect crystal's highest filled level lies 0.50 eV below the valence-band top, and the hole gains up to 0.09 eV by exchange with itself.", "The remaining notes are on the crystal's structure and ground state.", "At its size, the gap in r²SCAN is typically 20 to 40% too narrow, by our tests, and can be under half the real one."], "on_the_method": {"known_error": "This sort of defect wasn't checked systematically, but donors' levels deeper than 0.1 eV were 0.3 eV from measured ones on average, and anion vacancies' 0.5 eV."}}, "run_times": {"this_property": ["Our DFT code, r²SCAN single point (20 atoms, 3×3×3 k-mesh): 15 s on 4 vCPUs (AMD EPYC).", "Our DFT code, HSE06 single point with band energies (20 atoms, 32 k-points, bands at 2 k-points): 2.7 min on 16 vCPUs (AMD EPYC).", "Our DFT code, r²SCAN single point with band energies (20 atoms, 54 k-points, bands at 4 k-points): 21 s on 4 vCPUs (AMD EPYC).", "Our DFT code, r²SCAN DFPT Γ-point phonons, permittivity and Born charges with their ground state (20 atoms, 48 k-points, 6×6×6 k-mesh for the density and further k-points of its own for the field's response): 3.0 min on 16 vCPUs (Intel Xeon).", "pydefect, finite-size charge corrections, 24 runs: 2 to 3 s each on 4 vCPUs (AMD EPYC), summing to 62 s.", "Its runs, timed or not, include those on the perfect crystal, and the semilocal search for the defect's structures."]}}